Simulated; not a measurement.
{"material": "amorphous SiO₂/largely crystalline HfO₂ with an oxide layer of 75% Pr and 25% Sr", "family": "dipole layers between amorphous silica and largely crystalline hafnia", "design": {"dopant": "Sr", "codopant": "Pr", "share": 75}, "added_cations_1e14_per_cm2": {"Pr": 5.44, "Sr": 1.81}, "method": "Learned potentials made this structure. NEP89 quenched the two films, and PET-MAD relaxed them, and then, with every mass set to 25 u, melted the middle of the stack at 5000 K, held it at 3200 K for 4.5 ps, cooled it to 1400 K in 9 ps and then to 100 K, and relaxed it. r²SCAN in our DFT code at 500 eV (PAW, Γ point, dipole correction) then relaxed it for up to 12 steps, towards 0.12 eV/Å. Atoms tagged 0 stayed where the potentials put them, and those tagged 2 moved as one body. The undoped stacks' and crystalline oxides' values were calculated beforehand in our DFT code, with the same PAW files. A threshold shift is the vacuum step of a blank, which is the same stack with a layer of HfO₂, less this stack's. The learned potential is poor for open 4f shells, so it melted La in place of Pr, and only the DFT relaxation tells the two apart. There Pr is trivalent, with its 4f electrons held in the core, so their levels are left out of the gap.", "check_against_measurements": "This method missed its check: for six elements, differences between mean shifts were 0.32 V off, where 0.25 was allowed and predicting no change gives 0.44. That supports a large change's direction, and not its size. The other quantities are unchecked. No measured shift was compared for Pr. Measured with Sr alone, in other stacks: the most negative of five caps of unknown dose (Kirsch et al., Applied Physics Letters, 2008), whose shifts were 0.25 to 0.6 V in size (Sivasubramani et al., VLSI Symposium 2007).", "limits": "There is no silicon channel, gate metal or fixed charge, and the layer was put at the interface by hand. The potentials have no explicit long-range electrostatics. PET-MAD's energies favour large dipoles more than r²SCAN's do, so it probably exaggerates differences between layers. The slab's free faces can set its gap. The melt's height is fixed by an assumed volume for each oxide, which the added thickness mostly repeats.", "note": "This is one small glass. Its step scatters from glass to glass by 0.6 to 1.2 V, depending on the layer, so only the mean of many is a prediction. A state's shares are as our DFT code divides it among the atoms, and another division would give other shares.", "caution": "Some of these results are doubtful; see the notes after them.", "zero_of_the_shifts": "The blank only adds HfO₂ to HfO₂, which should shift nothing, yet its vacuum step lies 0.26 ± 0.05 V from that of the stack with no layer, for an unknown cause. So the zero of these shifts is unsure by about that much, and those from the blank were mostly more negative than the measured ones.", "threshold_shift_of_all_cells_V": {"mean": -0.801, "standard_error": 0.067, "cells": 128, "mean_from_the_stack_with_no_layer": -0.536}, "r2SCAN": {"vacuum_step_hafnia_less_silica_eV": -1.175, "slab_gap_eV": 4.336, "highest_filled_state_shares": {"O": 0.95, "Si": 0.02, "Hf": 0.01, "Pr": 0.02, "Sr": 0.0}, "lowest_empty_state_shares": {"O": 0.61, "Si": 0.05, "Hf": 0.08, "Pr": 0.24, "Sr": 0.03}, "threshold_shift_V": -0.12, "largest_force_left_eV_per_angstrom": 0.059, "dopants": {"Pr": {"effective_coordination_number": 4.85, "oxygen_bond_angstrom": 2.367, "share_of_its_oxygens_on_Si": 0.59, "share_of_its_oxygens_on_Hf": 0.44}, "Sr": {"effective_coordination_number": 5.76, "oxygen_bond_angstrom": 2.585, "share_of_its_oxygens_on_Si": 0.33, "share_of_its_oxygens_on_Hf": 0.67}}, "Si_O_Si_bridges": 41, "oxygens_on_one_Si": 14, "O_O_bonds": 0}, "structure_from_the_learned_potentials": {"cell_angstrom": [10.5, 10.5, 29.0], "elements": "O O Si O O O O Si O O O Si O O O Si O Si Si O O O O O O O Si O Si Si O O O Si O O Si O Si O Si O O O O Si O O Si O Si O O O O Si O O Si O O Si Si O O Si Si O Si Si O O O O Hf O O O O O O O O O Hf Hf O Hf Hf O O Hf O Hf O O O Hf O Hf Hf O O O O O O Hf Hf O O O Hf Hf O O Hf O Hf O O Hf O O O Hf O O O O Hf Hf O Hf O O O Hf O O O O Hf Hf O O Pr O O Sr O Pr O O Pr Pr Pr O Sr O O O Pr", "tags": "1000100110000110010010110010011010101111100110011111001110000100111100112212111222122212111221121121212122212211121212112222122111122211211121211111111111111111111", "positions_angstrom": [[6.505, 9.326, 9.597], [10.329, 9.98, 5.259], [3.38, 1.358, 5.962], [6.757, 5.049, 8.156], [0.736, 9.343, 9.776], [6.169, 8.656, 5.458], [4.841, 9.188, 7.641], [2.546, 7.292, 13.005], [5.986, 7.668, 11.8], [3.032, 5.545, 5.033], [8.821, 7.913, 5.334], [7.364, 7.682, 6.002], [7.902, 3.769, 6.187], [7.889, 7.193, 10.067], [9.352, 1.639, 10.553], [0.332, 0.782, 6.077], [10.494, 8.426, 7.367], [4.045, 2.118, 8.964], [10.331, 9.633, 8.456], [9.469, 2.91, 8.183], [9.27, 4.261, 10.618], [4.723, 3.605, 8.783], [5.92, 5.289, 10.551], [4.993, 0.875, 9.418], [10.488, 4.592, 6.478], [1.016, 7.548, 5.068], [8.856, 2.896, 9.72], [3.54, 8.05, 5.696], [9.413, 3.357, 6.622], [8.902, 4.642, 12.222], [1.28, 2.667, 12.004], [0.295, 0.471, 7.68], [1.998, 0.112, 11.632], [10.304, 8.426, 5.737], [3.024, 5.761, 12.757], [1.853, 0.997, 5.641], [0.972, 9.315, 11.381], [3.637, 0.138, 14.435], [4.856, 8.832, 11.856], [1.858, 2.282, 17.133], [2.435, 1.67, 11.504], [9.912, 2.078, 5.755], [6.963, 6.157, 5.698], [7.194, 3.02, 9.705], [1.01, 4.795, 8.986], [3.625, 4.202, 5.8], [1.872, 6.428, 7.199], [10.277, 9.549, 12.443], [7.712, 8.447, 9.047], [4.17, 9.064, 10.371], [6.145, 4.195, 9.349], [10.254, 5.397, 12.676], [3.558, 1.579, 7.569], [3.666, 2.724, 5.11], [7.734, 5.809, 12.295], [5.039, 9.769, 9.162], [1.611, 7.812, 11.712], [4.324, 0.111, 5.495], [2.386, 6.914, 5.715], [5.187, 4.408, 6.167], [7.48, 7.823, 7.601], [4.609, 0.882, 13.38], [4.714, 9.126, 6.039], [2.556, 3.998, 7.023], [5.398, 10.241, 12.473], [1.511, 2.853, 15.586], [6.871, 6.507, 11.13], [2.825, 2.243, 10.024], [6.7, 4.818, 6.544], [1.29, 4.928, 7.435], [3.813, 8.292, 12.945], [8.84, 9.578, 9.008], [6.416, 5.736, 23.902], [1.166, 8.49, 22.142], [9.914, 8.607, 18.268], [1.158, 5.762, 21.95], [6.406, 1.897, 20.154], [8.172, 9.87, 18.371], [5.218, 5.566, 15.562], [4.67, 8.492, 22.13], [4.669, 0.516, 21.945], [6.416, 0.486, 23.898], [8.088, 7.328, 18.141], [2.914, 5.737, 23.896], [9.919, 9.61, 22.439], [8.164, 1.773, 23.535], [10.077, 1.836, 19.49], [8.165, 7.022, 23.532], [1.095, 0.614, 19.859], [4.795, 9.911, 18.424], [1.181, 9.95, 18.223], [4.666, 1.774, 23.529], [4.665, 3.24, 22.139], [4.684, 0.783, 19.877], [4.737, 2.076, 18.155], [9.916, 8.174, 23.967], [1.492, 4.723, 18.219], [8.229, 0.82, 19.747], [6.414, 8.177, 23.954], [4.64, 5.978, 19.867], [4.666, 7.026, 23.523], [7.575, 4.885, 17.976], [6.414, 2.927, 23.963], [6.416, 4.578, 20.297], [1.162, 3.237, 22.139], [9.913, 5.732, 23.902], [8.172, 8.486, 22.142], [6.472, 8.58, 18.721], [9.911, 4.356, 22.432], [9.913, 2.925, 23.96], [6.435, 9.9, 20.318], [0.981, 1.561, 14.714], [8.185, 5.987, 19.788], [2.912, 4.358, 22.432], [9.937, 9.876, 20.272], [2.919, 8.176, 23.953], [2.972, 8.579, 18.624], [9.919, 0.484, 23.911], [2.998, 3.337, 18.548], [2.962, 4.543, 20.309], [2.913, 2.926, 23.959], [2.919, 9.609, 22.428], [8.172, 0.511, 21.954], [4.667, 5.762, 21.946], [9.923, 7.153, 19.812], [1.164, 1.773, 23.531], [2.92, 0.485, 23.896], [2.904, 7.092, 20.113], [1.731, 7.531, 14.377], [7.87, 2.156, 18.107], [6.322, 3.314, 18.686], [6.416, 4.358, 22.433], [8.162, 3.233, 22.139], [1.163, 7.024, 23.531], [3.239, 8.906, 16.601], [2.872, 3.673, 15.129], [8.163, 5.761, 21.95], [1.163, 6.005, 19.779], [4.684, 7.343, 18.341], [2.942, 9.852, 20.275], [1.161, 0.515, 21.95], [6.343, 8.43, 16.558], [6.422, 9.609, 22.428], [6.83, 6.4, 16.502], [2.795, 1.846, 19.866], [9.823, 4.659, 20.121], [1.483, 9.843, 15.57], [0.276, 3.877, 15.763], [10.095, 8.695, 16.285], [9.694, 7.391, 14.081], [8.116, 6.167, 15.228], [1.362, 4.891, 11.112], [8.462, 3.317, 12.983], [1.334, 7.381, 18.152], [4.763, 4.148, 13.952], [5.142, 10.341, 16.175], [9.816, 3.537, 17.79], [3.795, 1.917, 12.385], [2.722, 6.121, 16.266], [4.608, 4.617, 18.29], [6.455, 7.109, 20.13], [5.596, 1.82, 14.241], [9.84, 1.514, 12.777]]}, "structure_after_r2SCAN": {"cell_angstrom": [10.5, 10.5, 29.0], "elements": "O O Si O O O O Si O O O Si O O O Si O Si Si O O O O O O O Si O Si Si O O O Si O O Si O Si O Si O O O O Si O O Si O Si O O O O Si O O Si O O Si Si O O Si Si O Si Si O O O O Hf O O O O O O O O O Hf Hf O Hf Hf O O Hf O Hf O O O Hf O Hf Hf O O O O O O Hf Hf O O O Hf Hf O O Hf O Hf O O Hf O O O Hf O O O O Hf Hf O Hf O O O Hf O O O O Hf Hf O O Pr O O Sr O Pr O O Pr Pr Pr O Sr O O O Pr", "tags": "1000100110000110010010110010011010101111100110011111001110000100111100112212111222122212111221121121212122212211121212112222122111122211211121211111111111111111111", "positions_angstrom": [[6.504, 9.314, 9.603], [10.329, 9.98, 5.259], [3.38, 1.358, 5.962], [6.757, 5.049, 8.156], [0.74, 9.316, 9.754], [6.169, 8.656, 5.458], [4.841, 9.188, 7.641], [2.521, 7.238, 12.935], [5.992, 7.644, 11.771], [3.032, 5.545, 5.033], [8.821, 7.913, 5.334], [7.364, 7.682, 6.002], [7.902, 3.769, 6.187], [7.893, 7.171, 10.058], [9.377, 1.602, 10.51], [0.332, 0.782, 6.077], [10.494, 8.426, 7.367], [4.052, 2.112, 8.962], [10.331, 9.633, 8.456], [9.469, 2.91, 8.183], [9.264, 4.226, 10.627], [4.723, 3.605, 8.783], [5.907, 5.266, 10.534], [4.986, 0.861, 9.424], [10.488, 4.592, 6.478], [1.016, 7.548, 5.068], [8.863, 2.872, 9.714], [3.54, 8.05, 5.696], [9.413, 3.357, 6.622], [8.869, 4.589, 12.234], [1.258, 2.629, 11.973], [0.295, 0.471, 7.68], [2.004, 0.079, 11.58], [10.304, 8.426, 5.737], [2.974, 5.695, 12.693], [1.853, 0.997, 5.641], [0.966, 9.293, 11.352], [3.58, 0.035, 14.363], [4.837, 8.775, 11.805], [1.827, 2.037, 16.974], [2.414, 1.64, 11.467], [9.912, 2.078, 5.755], [6.963, 6.157, 5.698], [7.197, 2.997, 9.686], [0.99, 4.79, 8.971], [3.625, 4.202, 5.8], [1.872, 6.428, 7.199], [10.274, 9.536, 12.412], [7.714, 8.438, 9.05], [4.154, 9.01, 10.326], [6.153, 4.176, 9.336], [10.214, 5.356, 12.686], [3.558, 1.579, 7.569], [3.666, 2.724, 5.11], [7.711, 5.76, 12.269], [5.04, 9.756, 9.158], [1.586, 7.775, 11.66], [4.324, 0.111, 5.495], [2.386, 6.914, 5.715], [5.187, 4.408, 6.167], [7.48, 7.823, 7.601], [4.556, 0.798, 13.345], [4.714, 9.126, 6.039], [2.556, 3.998, 7.023], [5.362, 10.19, 12.423], [1.478, 2.658, 15.451], [6.867, 6.475, 11.11], [2.82, 2.238, 10.007], [6.7, 4.818, 6.544], [1.29, 4.928, 7.435], [3.802, 8.212, 12.888], [8.838, 9.57, 9.002], [6.468, 5.504, 23.695], [1.218, 8.258, 21.935], [9.946, 8.395, 18.105], [1.21, 5.53, 21.744], [6.432, 1.69, 19.956], [8.207, 9.654, 18.187], [5.224, 5.408, 15.417], [4.722, 8.26, 21.923], [4.72, 0.284, 21.738], [6.468, 0.254, 23.691], [8.136, 7.109, 17.961], [2.966, 5.505, 23.689], [9.971, 9.378, 22.232], [8.216, 1.54, 23.328], [10.117, 1.608, 19.307], [8.217, 6.789, 23.325], [1.145, 0.402, 19.661], [4.835, 9.675, 18.276], [1.234, 9.74, 18.024], [4.718, 1.542, 23.322], [4.717, 3.008, 21.933], [4.721, 0.575, 19.684], [4.791, 1.823, 17.908], [9.968, 7.942, 23.76], [1.541, 4.511, 18.01], [8.264, 0.595, 19.554], [6.466, 7.945, 23.747], [4.693, 5.74, 19.661], [4.718, 6.794, 23.317], [7.657, 4.647, 17.78], [6.466, 2.695, 23.756], [6.473, 4.35, 20.087], [1.214, 3.005, 21.932], [9.965, 5.5, 23.695], [8.224, 8.254, 21.935], [6.522, 8.362, 18.538], [9.963, 4.124, 22.225], [9.964, 2.693, 23.753], [6.496, 9.688, 20.122], [0.996, 1.365, 14.558], [8.229, 5.761, 19.591], [2.964, 4.126, 22.225], [9.993, 9.647, 20.062], [2.971, 7.944, 23.746], [3.022, 8.353, 18.452], [9.971, 0.252, 23.704], [3.037, 3.121, 18.327], [3.008, 4.305, 20.094], [2.965, 2.694, 23.752], [2.971, 9.377, 22.221], [8.223, 0.279, 21.747], [4.719, 5.529, 21.74], [9.966, 6.923, 19.63], [1.216, 1.541, 23.324], [2.972, 0.253, 23.689], [2.952, 6.856, 19.918], [1.702, 7.481, 14.3], [7.913, 1.91, 17.918], [6.373, 3.081, 18.474], [6.468, 4.126, 22.227], [8.214, 3.001, 21.932], [1.215, 6.791, 23.324], [3.302, 8.705, 16.446], [2.831, 3.503, 15.032], [8.215, 5.529, 21.743], [1.207, 5.78, 19.575], [4.731, 7.109, 18.152], [2.976, 9.634, 20.084], [1.213, 0.282, 21.743], [6.394, 8.245, 16.377], [6.474, 9.377, 22.222], [6.861, 6.211, 16.322], [2.847, 1.626, 19.643], [9.881, 4.433, 19.907], [1.496, 9.721, 15.516], [0.217, 3.64, 15.594], [10.079, 8.56, 16.134], [9.649, 7.381, 13.974], [8.128, 6.016, 15.036], [1.292, 4.837, 11.127], [8.426, 3.254, 12.965], [1.365, 7.172, 17.968], [4.704, 3.975, 13.836], [5.144, 10.147, 16.053], [9.832, 3.316, 17.668], [3.776, 1.866, 12.357], [2.726, 5.984, 16.081], [4.662, 4.371, 18.096], [6.504, 6.884, 19.936], [5.548, 1.709, 14.229], [9.84, 1.458, 12.746]]}, "notes_on_the_results": {"known_limit": "Where our DFT code holds a lanthanide's 4f shell in the core, it uses pslibrary's PAW files with an added f projector. That projector was set by agreement with VASP, so a repeat in VASP isn't wholly independent. "}, "run_times": ["melt and quench of 2 cells with the learned potential PET-MAD, 64 runs (163 atoms): 2,326 to 5,967 s each on 4 vCPUs (AMD EPYC, Intel Xeon).", "r²SCAN relaxation in our DFT code, 128 runs (163 atoms): 181 to 1,067 s each on 16 vCPUs (AMD EPYC, Intel Xeon).", "HSE06 single point in our DFT code, 4 runs (163 atoms): 485 to 1,467 s each on 16 vCPUs (AMD EPYC, Intel Xeon)."]}